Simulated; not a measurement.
{"material": "P6₃/mcm Mn₅Ge₃(10-10) on Pnma Co₂Si(001)", "family": "joints between two conductors", "design": {"substrate": "Co2Si", "film": "Mn5Ge3", "fit": 1}, "method": "Our DFT code. r²SCAN+rVV10 with PAW at 480 eV and a dipole correction, on two stoichiometric slabs that meet at one interface, in vacuum. Each slab is about 12 Å thick. The learned potential PET-MAD, with D3, thins the strained film, relaxes each slab's far face, and searches the placings of a few stored endings. It moves a magnetic metal, and some other magnets, only as a whole, and those thin as a usual metal does. For up to three pairs of endings, DFT then relaxes up to 6 Å on each side of the interface, with the rest of the film rigid, and the same atoms of each slab alone. The values are those of the pair with the highest work of separation less the cost of its two cuts, which is the potential's less what the bare slabs gain in DFT. The crystals were relaxed once beforehand in VASP's r²SCAN+rVV10, and PET-MAD ranked their faces.", "check_against_measurements": {"summary": "The works were compared with published values for 30 pairs. The 6 pairs of solid elements, whose values rest on estimated surface energies, were 0.27 J/m² off (root mean square), but the 24 of a metal on a carbide, nitride or boride, mostly measured as liquid drops and then raised by 28% (the median by which the solid metals' calculated surface energies exceed their liquids' measured surface tensions), were 1.3 J/m² too high on average, and their differences hardly beat predicting none (1.15 against 1.26 J/m²). The work functions of 41 faces, nearly all of elements, were 0.31 eV off, and 0.11 eV too low on average. Works between other compounds, and the distance, are unchecked. About a fifth of the library was added after this comparison: most of its magnets, ordered alloys and semimetals, every crystal of over 24 atoms, and those with Pr, Nd or a noble gas.", "properties": {"work of separation": {"bar": "missed, with an error in a change of 1.18 J/m², against a bar of 0.45 and 1.44 for predicting no change", "least_change_taken_as_resolved": "1.45 J/m²"}, "contact potential": {"bar": "missed, with an error in a change of 0.41 eV, against a bar of 0.30 and 0.82 for predicting no change", "least_change_taken_as_resolved": "0.45 eV"}}}, "no_result": "The electrons did not reach self-consistency.", "run_times": ["structure search with the learned potential PET-MAD and D3 (80 atoms): 130 s on 16 vCPUs (AMD EPYC).", "r²SCAN+rVV10 relaxation of a slab in our DFT code, with no result: 4,350 s on 16 vCPUs (Intel Xeon).", "r²SCAN+rVV10 relaxation of a slab in our DFT code, 2 runs (32 to 48 atoms): 61 to 130 s each on 16 vCPUs (Intel Xeon).", "r²SCAN+rVV10 single point of a slab in our DFT code, 2 runs (32 to 48 atoms): 74 to 234 s each on 16 vCPUs (Intel Xeon)."]}